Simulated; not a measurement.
{"formula": "Ca2In2S5", "space_group": "P-3m1", "property": "refractive index and optical absorption", "method": {"name": "r²SCAN+rVV10 by independent particles, moved to HSE06's gap, without excitons, local fields, phonons or spin–orbit coupling", "program": "dft", "known_error": "In our tests on 54 crystals with direct gaps over 1.2 eV, it missed the refractive index measured below the gap by 3% on average, while Abbe numbers were about a quarter too high, and absorption near the edge was often only half the measured."}, "notes": ["Local fields would lower the index and the absorption most for light polarised perpendicular to its layers. In our tests on four layered semiconductors, that index less the one within the layers was 0.2 to 0.6 too high, so a large birefringence may be half the real one, and a small one many times too small or of the wrong sign.", "The onsets share the error of HSE06's gap. In our tests on 150 semiconductors to which it gave 1 to 4 eV, HSE06 missed the measured gap by 0.3 eV on average, and was up to about 1 eV too narrow in ionic ones.", "The remaining notes are on the crystal's structure and ground state.", "The gap in r²SCAN+rVV10 is typically 20 to 30% too narrow, by our tests."], "caution": "Some of these results are doubtful; see the notes after them.", "structure": {"cell": {"a": 4.014, "c": 16.074}, "sites": [["Ca", "2d", "1/3", "2/3", 0.1024], ["In", "2d", "1/3", "2/3", 0.6567], ["S", "1a", 0, 0, 0], ["S", "2d", "1/3", "2/3", 0.4081], ["S", "2d", "1/3", "2/3", 0.8041]], "relaxed_in": "r²SCAN+rVV10", "starting_structure": "a calculated one, made by putting other elements into a structure from the Materials Project or the Crystallography Open Database and relaxing it with the learned potential PET-OMat"}, "values": {"refractive_index_at_long_wavelengths": 2.26, "electronic_permittivity": 5.11, "refractive_index_at_589_nm": 2.4, "refractive_index_at_589_nm_by_polarisation": {"across c": 2.34, "along c": 2.53}, "birefringence_at_long_wavelengths": 0.09, "birefringence_at_589_nm": 0.19, "abbe_number": null, "onset_of_direct_absorption_at_1_per_μm_eV": 2.25, "onset_above_band_gap_eV": 0.58, "onset_of_direct_absorption_at_10_per_μm_eV": 3.77, "direct_absorption_at_589_nm_per_μm": 0.41, "efficiency_of_an_ideal_solar_cell_0.5_μm_thick_by_direct_absorption_percent": 16.4}, "ground_state": {"method": "r²SCAN+rVV10", "program": "dft", "energy_above_hull_meV_per_atom": 40, "magnetic_order": "none"}, "notes_on_the_results": {"notes": ["Every transition is moved up by 0.56 eV, which makes the least direct gap 1.67 eV, as in HSE06. That is also its band gap.", "The transition across r²SCAN+rVV10's least direct gap, at Γ, is weak: its Kane energy 2|p|²/m is 0.44 eV, as a mean over polarisations (0.66 across c and 0.00 along c). That is summed over the 2 transitions within about 0.03 eV of the lowest. The first transition at that point whose mean Kane energy is 1 eV or more lies 0.56 eV higher.", "Direct absorption that is under 1 per μm, but can still matter in a thick piece, begins at the least direct gap of 1.67 eV.", "Some polarisation reaches 1 per μm at 2.20 eV, and at 2.64 eV all of them do, a spread of 0.44 eV. By axis, it is first reached at 2.64 eV across c and 2.20 eV along c.", "Up to 9 eV, the mean ε₂, smoothed, has peaks of 9.6 at 5.8 eV, 7.8 at 6.6 eV and 7.3 at 7.5 eV.", "Light of 589 nm lies above the direct gap, so the index there is the real part of a complex one, which we haven't tested and which can change fast with the wavelength. The mean index rises by 0.0802 from 656 to 486 nm, for an Abbe number of 17.5, which doesn't count, since the crystal absorbs at or near those wavelengths.", "Sunlight (AM1.5G) offers 23.3 mA/cm² above the band gap of 1.67 eV, of which a film 500 nm thick on a mirror, with no reflection at its front, absorbs 13.1. With only the radiative loss of a perfect absorber with that gap, a film's efficiency would be 16.4%."]}, "run_times": {"this_property": ["HSE06 single point (9 atoms, 98 k-points): 9 s on 16 vCPUs (AMD EPYC 9R45).", "r²SCAN+rVV10 single point with independent-particle optics, 2 runs (9 atoms, 98 k-points): 17 s (1 k-point for the optics, 24 empty bands) and 3.1 min (52 empty bands) on 4 vCPUs (AMD EPYC).", "Together these used 16 vCPU-minutes."]}}